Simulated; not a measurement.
{"formula": "LuBi2O4I", "space_group": "P4/mmm", "property": "lattice thermal conductivity", "of": {"temperature_K": 300}, "method": {"name": "the phonons' Boltzmann equation with three-phonon, four-phonon and isotope scattering, and wave-like tunnelling between branches, on forces from r²SCAN", "program": "The DFT code, phono3py 4.13 and FourPhonon 1.3, with our own scripts for the force constants", "known_error": "In our test of r²SCAN near 300 K on 44 crystals that are bonded in three dimensions, it lay typically 13% above single crystals' measured values and 50% above polycrystals', and one in ten was off by a factor of 2."}, "notes": ["The conductivity is a mean over directions, for the perfect lattice as it is at 0 K, whether or not that survives to this temperature.", "The force constants were fitted to the forces in 90 randomly displaced supercells, with Born charges found by perturbation theory with r²SCAN.", "The strongest bonds set the cubic forces' share, which says little of a loosely held atom.", "The carriers' medians are weighted by the heat that each mode carries, and that of the free path needn't be the product of the other two. These medians follow whichever modes still carry the heat, so more scattering can raise them.", "The carriers' speed along a direction is only its part that way, and the figures that name no direction are of the mean.", "Branches are counted from the lowest at each wavevector.", "The phonons' mesh has 1,125 wavevectors, and a listed mode's share of the heat is that of all its equivalent wavevectors together. The modes nearest Γ also stand for the longer waves that the mesh misses, so their shares, and those of the lowest frequencies, depend on the mesh.", "Tunnelling between branches is in the conductivity, and is left out of the shares of the heat and of the medians.", "Wavevectors q are in the reciprocal axes of the conventional cell.", "The vibrations are calculated without spin–orbit coupling, which can shift them with such heavy atoms.", "The remaining notes are on the crystal's structure and ground state.", "The gap in r²SCAN is typically 20 to 30% too narrow, by our tests.", "With spin–orbit coupling a gap in r²SCAN is usually too narrow, so it needn't be nearer the real one than the gap without."], "caution": "Some of these results are doubtful; see the notes after them.", "values": {"conductivity_W_per_m_K": 4.8, "conductivity_by_axis_W_per_m_K": {"a": 6.5, "b": 6.5, "c": 1.3}, "isotopically_pure_conductivity_W_per_m_K": 4.8, "conductivity_in_100_nm_grains_W_per_m_K": 3.7, "conductivity_by_axis_within_one_100_nm_grain_W_per_m_K": {"a": 5.1, "b": 5.1, "c": 0.78}, "frequency_below_which_heat_is_carried_in_100_nm_grains_cm-1": {"50%": 73, "90%": 313}, "percent_of_heat_by_the_lowest_three_branches_in_100_nm_grains": 44, "lattice_thermal_diffusivity_mm2_per_s": 2.4, "isochoric_heat_capacity_MJ_per_m3_K": 1.97, "heat_carriers": {"median_free_path_nm": 15, "median_speed_km_per_s": 1.9, "median_lifetime_ps": 9.4, "percent_of_heat_capacity_that_carries_half_the_heat": 4.0}, "heat_carriers_along_the_best_direction": {"median_speed_km_per_s": 1.7, "median_lifetime_ps": 8.7, "percent_of_heat_capacity_that_carries_half_the_heat": 2.8}, "heat_carriers_along_the_worst_direction": {"median_speed_km_per_s": 1.6, "median_lifetime_ps": 40, "percent_of_heat_capacity_that_carries_half_the_heat": 0.14}, "frequency_below_which_heat_is_carried_cm-1": {"50%": 64, "90%": 291}, "percent_of_heat_by_frequency_cm-1": {"0 to 50": 42, "50 to 100": 36, "100 to 150": 7, "150 to 200": 1, "200 to 250": 1, "250 to 300": 4, "300 to 350": 4, "over 350": 5}, "percent_of_heat_by_branch": {"1": 14, "2": 24, "3": 18, "4": 6, "5": 5, "6": 5, "7 to 24": 28}, "modes_that_carry_the_most_heat": [{"branch": 2, "at": "q = (1/15, 0, 0)", "equivalent_wavevectors": 4, "frequency_cm-1": 17, "speed_km_per_s": 2.9, "lifetime_ps": 120, "percent_of_heat": 3.7}, {"branch": 3, "at": "q = (1/15, 0, 0)", "equivalent_wavevectors": 4, "frequency_cm-1": 25, "speed_km_per_s": 4.2, "lifetime_ps": 40, "percent_of_heat": 2.7}, {"branch": 1, "at": "q = (1/15, 0, 1/5)", "equivalent_wavevectors": 8, "frequency_cm-1": 19, "speed_km_per_s": 2.0, "lifetime_ps": 84, "percent_of_heat": 2.5}, {"branch": 3, "at": "q = (1/15, 1/15, 0)", "equivalent_wavevectors": 4, "frequency_cm-1": 38, "speed_km_per_s": 4.2, "lifetime_ps": 31, "percent_of_heat": 1.9}, {"branch": 2, "at": "q = (1/15, 0, 1/5)", "equivalent_wavevectors": 8, "frequency_cm-1": 21, "speed_km_per_s": 2.5, "lifetime_ps": 37, "percent_of_heat": 1.8}, {"branch": 2, "at": "q = (1/15, 1/15, 0)", "equivalent_wavevectors": 4, "frequency_cm-1": 18, "speed_km_per_s": 2.1, "lifetime_ps": 110, "percent_of_heat": 1.7}, {"branch": 2, "at": "q = (2/15, 1/15, 1/5)", "equivalent_wavevectors": 16, "frequency_cm-1": 33, "speed_km_per_s": 2.4, "lifetime_ps": 28, "percent_of_heat": 1.6}, {"branch": 3, "at": "q = (1/15, 0, 1/5)", "equivalent_wavevectors": 8, "frequency_cm-1": 30, "speed_km_per_s": 3.3, "lifetime_ps": 20, "percent_of_heat": 1.6}], "heat_capacity_weighted_anharmonic_linewidth_percent_of_frequency": 3.5, "cubic_forces_at_classical_thermal_displacements_percent_of_harmonic": 15, "four_phonon_percent_of_heat_carrying_phonons_scattering": 10, "tunnelling_percent_of_conductivity": 5}, "structure": {"cell": {"a": 3.879, "c": 9.668}, "sites": [["Lu", "1a", 0, 0, 0], ["Bi", "2h", 0.5, 0.5, 0.2528], ["O", "4i", 0, 0.5, 0.1384], ["I", "1b", 0, 0, 0.5]], "relaxed_in": "r²SCAN", "starting_structure": "a measured one from the Crystallography Open Database"}, "ground_state": {"method": "r²SCAN", "program": "dft", "energy_above_hull_meV_per_atom": 0, "magnetic_order": "none"}, "notes_on_the_results": {"notes": ["The conductivity would be 16% higher without four-phonon scattering, and 1% lower in the relaxation-time approximation.", "Our own correction for the longest sound waves, which phono3py's mesh samples poorly, gives 8% of the conductivity.", "The grains' walls are taken to scatter every phonon. The conductivity in grains includes 0.24 W/(m K) of tunnelling, which was calculated again with the walls' scattering added to the modes' widths. The values by axis within one grain include tunnelling.", "Tunnelling isn't calculated again for the mean values without four-phonon scattering and with one isotope of each element, but is held at 0.24 W/(m K).", "By the fitted force constants, the lowest optical mode at Γ is 58 cm⁻¹, moving the atoms mostly perpendicular to c, with 95% of its kinetic energy on Bi; and the lowest mode of the waves that double the cell, at Z, is 24 cm⁻¹, moving the atoms mostly perpendicular to c, with 65% of its kinetic energy on Bi and 27% on Lu. Under 40 cm⁻¹ the fit can be off by tens of cm⁻¹, and can hide a weak instability. A mode can be low because its atoms are heavy, so these shares needn't show which atom is held most loosely.", "A separate calculation of its harmonic spectrum, by frozen waves, found no imaginary mode at its own wavevectors."]}, "run_times": {"this_property": ["Drawing of randomly displaced supercells: 1 s on 4 vCPUs (AMD EPYC).", "r²SCAN single point, 64 runs: from 15 s (24 atoms, 12 k-points) to 46 s (32 atoms, 15 k-points) on 4 vCPUs (AMD EPYC), summing to 35 min.", "r²SCAN single point, 30 runs: from 9 s (40 atoms, 10 k-points) to 32 s (40 atoms, 3×3×3 k-mesh) on 16 vCPUs (AMD EPYC), summing to 8.3 min.", "r²SCAN DFPT permittivity and Born charges with their ground state (8 atoms, 100 k-points, further k-points of its own for the field's response): 52 s on 4 vCPUs (AMD EPYC).", "phono3py and FourPhonon, phonon Boltzmann transport with three-phonon scattering and randomly sampled four-phonon processes, after a fit of force constants to given forces (8 atoms, 1,125 three-phonon q-points): 2.3 min on 16 vCPUs (AMD EPYC).", "Together these used 5.2 vCPU-hours."]}}